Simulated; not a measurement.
{"formula": "C2H6PONSCl2", "space_group": "P-1", "property": "spin–orbit splittings at the band edges", "method": {"name": "r²SCAN with spin–orbit coupling", "program": "dft", "known_error": "In our tests on 11 semiconductors with no atom heavier than tellurium, r²SCAN's split-off energies were typically 5% under the measured ones (in Carrier and Wei, arXiv:cond-mat/0403409), while its gaps are usually too narrow, and its spin splittings have had only one test against measurement (Sakano et al., arXiv:1205.3005)."}, "notes": ["The bands, and so the gap, were made self-consistent with spin–orbit coupling, with no atom moved.", "The crystal has an inversion, which with time reversal keeps every level twofold, so no band's spins are split.", "Coordinates of k are in the reciprocal axes of the conventional cell.", "The remaining notes are on the crystal's structure and ground state.", "In a crystal of molecules, the gap in r²SCAN+rVV10 was typically 35 to 45% narrower than by G₀W₀ in our tests."], "values": {"r²SCAN_gap_without_the_coupling_eV": 4.29, "r²SCAN_gap_with_the_coupling_eV": 4.29, "valence_top_at": "near k = (0.08, 0.5, 0.25)", "conduction_bottom_at": "zone-boundary point k = (0.5, 0, 0)", "valence_spin_splitting_meV": 0, "valence_spin_splitting_coefficient_α_eV_Å": 0, "conduction_spin_splitting_meV": 0, "conduction_spin_splitting_coefficient_α_eV_Å": 0}, "structure": {"cell": {"a": 5.944, "b": 7.624, "c": 8.575, "alpha": 71.23, "beta": 79.55, "gamma": 78.34}, "sites": [["C", "2i", 0.1265, 0.2315, 0.4769], ["C", "2i", 0.2777, 0.0051, 0.7767], ["H", "2i", 0.0487, 0.7569, 0.4578], ["H", "2i", 0.1012, 0.0266, 0.8375], ["H", "2i", 0.1485, 0.3592, 0.3754], ["H", "2i", 0.172, 0.1082, 0.4328], ["H", "2i", 0.3079, 0.8886, 0.724], ["H", "2i", 0.4021, 0.9833, 0.8625], ["P", "2i", 0.3283, 0.4515, 0.8144], ["O", "2i", 0.4389, 0.8197, 0.4701], ["N", "2i", 0.2542, 0.386, 0.6718], ["S", "2i", 0.3266, 0.2088, 0.6122], ["Cl", "2i", 0.1936, 0.2642, 0.0443], ["Cl", "2i", 0.3158, 0.6702, 0.1689]], "relaxed_in": "r²SCAN+rVV10", "starting_structure": "a measured one from the Crystallography Open Database"}, "ground_state": {"method": "r²SCAN+rVV10", "program": "dft", "energy_above_hull_meV_per_atom": 305, "magnetic_order": "none"}, "notes_on_the_results": {"notes": ["Without the coupling, neither edge is a threefold level that lies clear of the other bands, so no split-off energy is given."]}, "run_times": {"this_property": ["r²SCAN single point (28 atoms, 24 k-points): 8 s on 4 vCPUs (Intel Xeon).", "r²SCAN single point (28 atoms, 120 k-points): 16 s on 16 vCPUs (Intel Xeon).", "r²SCAN single point with band energies, 3 runs (28 atoms, 24 k-points): from 9 s (bands at 117 k-points) to 12 s (bands at 61 k-points) on 16 vCPUs (Intel Xeon), summing to 31 s.", "r²SCAN+SOC single point with band energies (28 atoms, 24 k-points, with a search for the band edges over many further k-points): 17 s on 16 vCPUs (Intel Xeon).", "Together these used 18 vCPU-minutes."]}}